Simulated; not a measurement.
{"formula": "Sr2Au4In3Al", "space_group": "P-4m2", "property": "electric field gradients and quadrupole couplings", "method": {"name": "r²SCAN", "program": "dft", "known_error": "In our tests on 74 crystals, 83 quadrupole couplings of various elements lay typically 10% from the measured ones, and within 25% four times in five, though small ones can be far off."}, "notes": ["Spin–orbit coupling is left out, which can move the gradients at and beside Au and In. In our tests it moved some heavy elements' by next to nothing, and Bi's in Bi₂Se₃ by over half."], "caution": "Some of these results are doubtful; see the notes after them.", "structure": {"cell": {"a": 4.671, "c": 11.077}, "sites": [["Sr", "2g", 0, 0.5, 0.2484], ["Au", "1a", 0, 0, 0], ["Au", "1b", 0.5, 0.5, 0], ["Au", "2g", 0, 0.5, 0.6229], ["In", "1c", 0.5, 0.5, 0.5], ["In", "2g", 0, 0.5, 0.8691], ["Al", "1d", 0, 0, 0.5]], "relaxed_in": "r²SCAN", "starting_structure": "a calculated one from the Alexandria database"}, "values": {"sites": null}, "ground_state": {"method": "r²SCAN", "program": "dft", "energy_above_hull_meV_per_atom": 53, "magnetic_order": "none"}, "notes_on_the_results": {"notes": ["The gradients are for atoms at rest. Vzz is the tensor's principal value of largest size, in 10²¹ V/m², and η its asymmetry. C_Q is the size of eQVzz/h, for ¹⁹⁷Au, which has spin 3/2 and Q = +547 mb (Stone, IAEA, INDC(NDS)-0833, 2021). A site's number counts its element's sites in the structure's order. None is given as a value, since a gradient at Au didn't settle.", "At Au1, Vzz = +0.27 along c and η = 0, so ¹⁹⁷Au has C_Q = 3.51 MHz and its NQR line at 1.76 MHz. A coarser mesh of k-points changes it by 8%.", "The gradient at Au2 didn't settle, since its Vzz of about −0.12 changes by 0.13 on a coarser mesh of k-points.", "At Au3, Vzz = +3.12 along c (towards a neighbouring In) and η = 0.51, so ¹⁹⁷Au has C_Q = 41.3 MHz and its NQR line at 21.5 MHz.", "By Löwdin's projections, Au1's d orbitals hold 9.67 electrons, and dxy + dx²−y² − (dxz + dyz)/2 − dz² is +0.01, with z along the axis of Vzz; Au3's d orbitals hold 9.60 electrons, and dxy + dx²−y² − (dxz + dyz)/2 − dz² is −0.02, with z along the axis of Vzz. These counts move charge from anions to cations, so they compare only between sites with like neighbours, and to about 0.03 electron. A positive imbalance makes Vzz more positive, but uneven p orbitals, which aren't counted, often outweigh it.", "Vzz at other sites: Sr +1.06, In1 −2.02, In2 −0.74, Al −0.62.", "At another element's site that isn't called unsure, a coarser mesh of k-points may change the gradient by up to a quarter, or by 0.04 × 10²¹ V/m² where it is small."]}, "run_times": {"this_property": ["r²SCAN single point with electric field gradients, 2 runs (10 atoms, 800 eV cutoff): 50 s (768 k-points) and 94 s (1,620 k-points) on 16 vCPUs (AMD EPYC).", "r²SCAN single point (10 atoms, 384 k-points): 26 s on 4 vCPUs (AMD EPYC).", "Together these used 40 vCPU-minutes."]}}